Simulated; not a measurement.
{"formula": "RbK2SbF6", "space_group": "R3", "property": "relaxed structure and formation energy", "method": {"name": "r²SCAN", "program": "dft", "known_error": "On oxides and halides in our tests, it missed measured formation enthalpies by 0.07 eV per atom and volumes by 1% on average. Its competing phases and elements may have used any of our builds. Put on one zero, their energies agreed within 0.13 meV per atom in nine of ten, but about one magnetic run in fifty ended in another state."}, "notes": ["A learned potential took the relaxation's first steps, and DFT finished it. No distortion of lower symmetry was looked for, except any that an order of spins or orbitals brings, so the crystal may be unstable against one.", "The values with spin–orbit coupling rest on a further run, with no atom moved. All the others leave it out.", "The hull is built from a list of measured and predicted phases of these elements, in the same method. Most of those were relaxed by a learned potential and then loosely by DFT, which in a few left the potential's cell as it was.", "A label such as K1 counts that element's sites, in the structure's order.", "The formation energy is relative to bcc Rb, bcc K, rhombohedral Sb and F₂ molecules.", "The gap of a halide in r²SCAN is typically 25 to 35% too narrow, by our tests."], "values": {"formation_energy_eV_per_atom": -2.801, "energy_above_hull_meV_per_atom": 48, "cohesive_energy_eV_per_atom": 3.83, "band_gap_eV": 5.04, "gap_is_direct": true, "least_direct_gap_eV": 5.04, "density_g_per_cm3": 3.44, "volume_Å3_per_atom": 19.28, "magnetic_order": "none", "formation_energy_with_spin_orbit_eV_per_atom": -2.796, "band_gap_with_spin_orbit_eV": 5.0, "least_direct_gap_with_spin_orbit_eV": 5.0, "dimensions_of_bonding": 3, "is_polar": true, "nearest_neighbours_Å": {"Sb–F": 2.04, "K–F": 2.55, "Rb–F": 2.8}, "neighbours": {"Rb": "6 F (3 at 2.80 and 3 at 2.81 Å) [RbF₆ octahedron, angles 77 to 106°]", "K1": "6 F (3 at 2.60 and 3 at 2.74 Å)", "K2": "6 F (3 at 2.55 and 3 at 2.73 Å)", "Sb": "6 F (3 at 2.04 and 3 at 2.32 Å)", "F1": "1 Sb at 2.32 Å, 2 K at 2.55 and 2.60 Å and 1 Rb at 2.81 Å", "F2": "1 Sb at 2.04 Å, 2 K at 2.73 and 2.74 Å and 1 Rb at 2.80 Å"}, "shortest_distances_of_other_pairs_Å": {"Rb–K": 3.59, "K–Sb": 3.62}, "lowest_mixture_of_other_formulas": [{"formula": "K2SbF5", "space_group": "Cmcm", "share_of_atoms": 0.4, "formation_energy_eV_per_atom": -2.828, "structure_is_from": "the Materials Project"}, {"formula": "Rb2SbF5", "space_group": "Cmcm", "share_of_atoms": 0.4, "formation_energy_eV_per_atom": -2.829, "structure_is_by_analogy": true}, {"formula": "KF", "space_group": "Fm-3m", "share_of_atoms": 0.2, "formation_energy_eV_per_atom": -2.929, "structure_is_from": "the Materials Project"}], "energy_above_that_mixture_meV_per_atom": 48}, "structure": {"cell": {"a": 6.681, "c": 14.965}, "sites": [["Rb", "3a", 0, 0, 0], ["K", "3a", 0, 0, 0.2398], ["K", "3a", 0, 0, 0.7445], ["Sb", "3a", 0, 0, 0.5027], ["F", "9b", 0.0211, 0.3739, 0.797], ["F", "9b", 0.0174, 0.7807, 0.5935]], "relaxed_in": "r²SCAN", "before_relaxation": {"source": "a calculated one from the Alexandria database", "space_group": "R3", "cell": {"a": 6.722, "c": 15.908}, "sites": [["Rb", "3a", 0, 0, 0], ["K", "3a", 0, 0, 0.2285], ["K", "3a", 0, 0, 0.7379], ["Sb", "3a", 0, 0, 0.506], ["F", "9b", 0.0097, 0.3739, 0.7891], ["F", "9b", 0.0153, 0.7723, 0.593]]}}, "notes_on_the_results": {"notes": ["Another structure of this formula, one from the Materials Project in space group Fm-3m, lies 150 meV per atom above the crystal.", "No moments survive from a start with parallel spins.", "The band gap is direct, at the zone-boundary point k = (0, 0, 1.5). The valence bands are as high at a point near k = (0.17, 0.17, 1.5), to within 0.01 eV. Here k is in the reciprocal axes of the conventional cell."]}, "run_times": {"relaxation_and_ground_state": ["The learned potential PET-MAD, first guess at the structure, which DFT may not use (10 atoms): 12 s on 4 vCPUs (AMD EPYC).", "r²SCAN single point, 3 runs (10 atoms): from 13 s (50 k-points) to 24 s (6×6×6 k-mesh) on 4 vCPUs (Intel Xeon), summing to 60 s.", "r²SCAN relaxation (10 atoms, 4×4×4 k-mesh, 5 steps): 23 s on 4 vCPUs (Intel Xeon).", "r²SCAN single point with band energies, 2 runs (10 atoms, 4×4×4 k-mesh): 21 s (bands at 27 k-points) and 24 s (bands at 81 k-points) on 4 vCPUs (Intel Xeon).", "r²SCAN+SOC single point with band energies (10 atoms, 50 k-points, bands at 9 k-points): 9 s on 16 vCPUs (Intel Xeon).", "Together these used 12 vCPU-minutes."]}}